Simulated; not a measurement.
{"film": "amorphous In–Ga–Zn oxide (In:Ga:Zn = 2:2:1)", "defect": "one added H", "method": "Plane-wave PAW DFT in VASP 6.6.1, with the potentials In_d, Ga_d_GW, Zn, O and H, at 450 eV, in a periodic amorphous cell of about 72 metal atoms, made self-consistent at the one k-point (¼, ¼, ¼). Each run begins with a rough one in PBEsol, which in a charged cell gives a BRMIX warning, as it starts from neutral atoms. Every run is a single point at a structure that r²SCAN relaxed in our DFT code, in a cell that a learned potential had quenched. A defect's structure is a minimum from a search about one site. It needn't be the lowest there, nor its charge the stable one. The cell has one defect for about 100 O, and a uniform background cancels any charge. Its O are matched to the perfect film's by the least movement, which also names any vacant site, and a distance from the defect is from the nearest of that site and its H. The O K edge is the absorption of X-rays by one O's 1s electron, in the dipole approximation, as the mean of three polarisations. The cell is made self-consistent, without spin, with a whole 1s electron or half of one taken from that O and from the cell, in the meta-GGA r²SCAN or LAK. With that density held, the empty levels are found at four special k-points. A line's energy is its level, plus the cost in total energy of the whole hole in the same functional, plus one constant for each method, which puts crystalline ZnO's highest peak at 537.6 eV, the median of seven published spectra, which span 1.1 eV. Lines are Gaussians, 1 eV wide at half height, and there are no vibrations or excitations of a second electron. Everything is for 528 to 548 eV. The edge is where the cross-section first reaches 0.25 Mb, the mean energy is weighted by it, and a peak is a maximum that stands out by 3% of the highest. An initial-state shift is the depth of r²SCAN's 1s level with no hole, less the mean in the perfect cell. For that, the levels of the half of the atoms that lie furthest from the defect are aligned with the perfect cell's. The O is the hydroxyl's, or at a vacancy the one within 4 Å whose level the vacancy changes most, up or down. It's compared with the O at the same site of the perfect film. A film's spectrum would be the mean over all its O. The initial-state shifts aren't corrected for the charged defect's periodic images or background. In, Ga and Zn count as bonded to O within 2.65, 2.35 and 2.5 Å, and to H within 2.45, 2.2 and 2.25, and H to O within 1.3.", "film's_making": "The film is modelled by 8 cubic, periodic and stoichiometric cells of 168 atoms, with no surface and no hydrogen of their own. A learned potential cooled each from a melt, at 10 K/ps from 1,900 to 700 K, at no pressure. r²SCAN relaxed the cells to zero pressure, though a cube keeps a shear stress of about 1 GPa, and aged them: it put a vacancy (neutral, and +2) or a proton at each O, or a hydride beside each metal atom, relaxed, undid that and relaxed again, and kept any form that was over 0.04 eV lower with no O–O or metal–metal bond. A wider search can still find lower ones. A sputtered or ALD film isn't made so, and its structure may differ.", "known_errors": "At three sites in r²SCAN with a whole hole, a 3×3×3 mesh in place of the four k-points changed the cross-section by 1% on average, and moved the edge and peaks by at most 0.1 eV, though a faint peak can come or go. No larger cell was tried, and no second code has repeated a spectrum.", "lab_check": "Six measured peaks of crystalline β-Ga₂O₃, In₂O₃ and Mg(OH)₂ were compared with our nearest ones. On the scale that we had fixed beforehand, from the highest peaks of ZnO and MgO, r²SCAN's with a whole hole were 1.0 eV off on average, or 30% of the peaks' spacing, which misses our bar of 15%. That matched different peaks of MgO, so after seeing the spectra we set the scale here on ZnO alone. On it the miss is 0.5 eV (15%) with a whole hole in either functional, which is no fresh test. Half a hole does as well on the oxides, but gives no separate first peak in the hydroxide. The heights weren't checked, and we found no measured spectrum of a film like these or of a defect.", "series": "O K edges: added H atoms in amorphous In–Ga–Zn oxide (In:Ga:Zn = 2:2:1)", "cell": {"name": "cell 1, site 137", "atoms_with_no_defect": "In28 Ga28 Zn14 O98", "side_Å": 12.92, "film's_density_g/cm³": 5.88}, "charge": "+1", "hydrogen_is": "a hydroxyl", "atoms_within_4_Å_of_the_defect_or_described_below,_by_their_numbers_in_this_cell,_xyz_in_Å": "H 168: 0.00 0.00 0.00; O 89: 0.42 0.41 -0.78; O 100: -1.27 -1.17 1.10; O 107: -1.69 1.61 0.32; Ga 36: -0.78 1.66 -1.59; O 156: 1.65 1.08 1.54; Ga 37: -0.76 -2.42 -0.26; Zn 62: 2.38 0.87 -0.28; O 137: 1.16 -2.32 -0.40; Ga 46: 1.19 -1.43 -2.09; O 111: -0.64 -1.77 -2.08; In 9: -0.09 2.40 1.55; Ga 50: -2.59 0.21 1.22; O 103: 2.52 -0.09 -2.26; O 141: -0.39 1.05 3.20; Ga 30: 1.32 0.27 3.13; O 95: -1.88 0.70 -2.81; In 10: 2.49 -2.16 1.24; O 130: 0.66 2.34 -2.55; O 163: 1.20 -1.61 2.94; O 143: 3.64 -0.77 0.12; O 150: 0.83 3.75 0.19; In 24: -1.00 -2.34 2.96", "about_this_form": ["The film doesn't go back once this defect is undone, so its changes include a lasting rearrangement."], "O": "atom 89", "is": "a hydroxyl's O", "neighbours_(and_how_many_O_each_metal_has)": "Ga at 1.91 Å (5 O), Zn at 2.08 Å (5 O); H at 0.971 Å", "from_the_defect_Å": 0.97, "in_the_perfect_film": "Ga at 1.92 Å (5 O), Zn at 2.03 Å (5 O), In at 2.14 Å (6 O), In at 2.28 Å (6 O)", "moved_from_there_Å": 1.4, "initial-state_shift_in_r²SCAN_eV": 0.23, "of_which_the_change_from_the_perfect_film_eV": 0.62, "absorption_in_the_perfect_film": {"cross-section_in_Mb_at_every_0.5_eV_from_528_eV": {"r²SCAN, whole hole": "0.00 0.00 0.00 0.00 0.02 0.07 0.17 0.31 0.44 0.54 0.56 0.64 0.90 0.91 0.69 0.63 0.62 0.54 0.49 0.50 0.54 0.59 0.62 0.60 0.53 0.54 0.70 0.86 0.86 0.70 0.57 0.53 0.47 0.44 0.45 0.46 0.43 0.38 0.36 0.35 0.33", "r²SCAN, half a hole": "0.00 0.00 0.00 0.01 0.05 0.12 0.24 0.36 0.52 0.60 0.59 0.66 0.80 0.86 0.85 0.82 0.71 0.60 0.56 0.59 0.64 0.67 0.68 0.61 0.55 0.63 0.83 1.01 0.99 0.84 0.74 0.66 0.59 0.56 0.58 0.56 0.50 0.46 0.43 0.39 0.37", "LAK, whole hole": "0.00 0.00 0.00 0.00 0.03 0.09 0.19 0.32 0.43 0.52 0.53 0.65 0.90 0.87 0.67 0.62 0.59 0.51 0.46 0.47 0.52 0.56 0.58 0.57 0.51 0.51 0.65 0.81 0.82 0.69 0.57 0.52 0.47 0.44 0.46 0.46 0.41 0.37 0.36 0.34 0.31"}, "peaks_in_eV_(and_Mb)": {"r²SCAN, whole hole": "534.2 (0.96), 539.1 (0.62), 541.7 (0.89)", "r²SCAN, half a hole": "534.5 (0.86), 538.8 (0.68), 541.7 (1.03)", "LAK, whole hole": "534.2 (0.93), 539.1 (0.59), 541.8 (0.84)"}, "edge_eV": {"r²SCAN, whole hole": 531.28, "r²SCAN, half a hole": 531.05, "LAK, whole hole": 531.22}, "mean_energy_eV": {"r²SCAN, whole hole": 539.07, "r²SCAN, half a hole": 539.21, "LAK, whole hole": 539.05}}, "absorption_with_the_defect": {"cross-section_in_Mb_at_every_0.5_eV_from_528_eV": {"r²SCAN, whole hole": "0.00 0.00 0.00 0.00 0.00 0.00 0.00 0.00 0.01 0.04 0.09 0.16 0.29 0.47 0.76 1.24 1.55 1.54 1.25 0.88 0.68 0.65 0.69 0.68 0.58 0.57 0.62 0.61 0.58 0.65 0.71 0.63 0.52 0.45 0.46 0.49 0.47 0.46 0.50 0.49 0.45", "r²SCAN, half a hole": "0.00 0.00 0.00 0.00 0.00 0.00 0.00 0.01 0.03 0.06 0.09 0.16 0.26 0.37 0.54 0.74 0.88 0.99 1.07 1.14 1.07 0.98 0.96 0.87 0.78 0.81 0.80 0.70 0.72 0.85 0.89 0.77 0.63 0.58 0.58 0.56 0.55 0.61 0.63 0.57 0.52", "LAK, whole hole": "0.00 0.00 0.00 0.00 0.00 0.00 0.00 0.00 0.01 0.04 0.08 0.15 0.27 0.45 0.78 1.31 1.62 1.54 1.18 0.81 0.65 0.64 0.66 0.64 0.57 0.53 0.57 0.57 0.55 0.59 0.68 0.66 0.54 0.46 0.46 0.48 0.46 0.45 0.48 0.48 0.45"}, "peaks_in_eV_(and_Mb)": {"r²SCAN, whole hole": "536.2 (1.58), 539.2 (0.70), 541.1 (0.63), 542.9 (0.71), 547.2 (0.50)", "r²SCAN, half a hole": "537.5 (1.14), 540.7 (0.83), 542.8 (0.90), 546.8 (0.63)", "LAK, whole hole": "536.1 (1.63), 543.1 (0.69)"}, "edge_eV": {"r²SCAN, whole hole": 533.87, "r²SCAN, half a hole": 533.97, "LAK, whole hole": 533.94}, "mean_energy_eV": {"r²SCAN, whole hole": 539.81, "r²SCAN, half a hole": 540.48, "LAK, whole hole": 539.8}}, "change_from_the_perfect_film_eV": {"edge": {"r²SCAN, whole hole": 2.59, "r²SCAN, half a hole": 2.91, "LAK, whole hole": 2.72}, "mean energy": {"r²SCAN, whole hole": 0.75, "r²SCAN, half a hole": 1.27, "LAK, whole hole": 0.74}}, "run_times": ["r²SCAN ground state, with core levels and field gradients, in VASP, 2 runs (168 to 169 atoms): 695 to 822 s each on 16 vCPUs (Intel Xeon).", "r²SCAN single point with a core hole, and its absorption at that density, in VASP, 2 runs (168 to 169 atoms): 1,385 to 1,992 s each on 16 vCPUs (Intel Xeon).", "r²SCAN single point with half a core hole, and its absorption at that density, in VASP, 2 runs (168 to 169 atoms): 1,996 to 3,377 s each on 16 vCPUs (AMD EPYC).", "LAK single point with a core hole, and its absorption at that density, in VASP, 2 runs (168 to 169 atoms): 1,959 to 2,987 s each on 16 vCPUs (Intel Xeon).", "LAK ground state, with core levels and field gradients, in VASP, 2 runs (168 to 169 atoms): 872 to 1,044 s each on 16 vCPUs (AMD EPYC)."]}